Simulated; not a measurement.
{"material": "amorphous SiO₂/largely crystalline HfO₂ with an oxide layer of 75% Sc and 25% Ag", "family": "dipole layers between amorphous silica and largely crystalline hafnia", "design": {"dopant": "Sc", "codopant": "Ag", "share": 25}, "added_cations_1e14_per_cm2": {"Ag": 1.81, "Sc": 5.44}, "method": "Learned potentials made this structure. NEP89 quenched the two films, and PET-MAD relaxed them, and then, with every mass set to 25 u, melted the middle of the stack at 5000 K, held it at 3200 K for 4.5 ps, cooled it to 1400 K in 9 ps and then to 100 K, and relaxed it. r²SCAN at 500 eV (PAW, Γ point, dipole correction) then relaxed it for up to 12 steps, towards 0.12 eV/Å. Atoms tagged 0 stayed where the potentials put them, and those tagged 2 moved as one body. The undoped stacks' and crystalline oxides' values were calculated beforehand in the DFT code, with the same PAW files. A threshold shift is the vacuum step of a blank, which is the same stack with a layer of HfO₂, less this stack's.", "check_against_measurements": "This method missed its check: for six elements, differences between mean shifts were 0.32 V off, where 0.25 was allowed and predicting no change gives 0.44. That supports a large change's direction, and not its size. The other quantities are unchecked. No measured shift was compared for Ag. Measured with Sc alone, in other stacks: −0.05 V for a whole film of its oxide, with fixed charge taken out (Adachi et al., ECS Transactions 11(4), 157, 2007).", "limits": "There is no silicon channel, gate metal or fixed charge, and the layer was put at the interface by hand. The potentials have no explicit long-range electrostatics. PET-MAD's energies favour large dipoles more than r²SCAN's do, so it probably exaggerates differences between layers. The slab's free faces can set its gap. The melt's height is fixed by an assumed volume for each oxide, which the added thickness mostly repeats.", "note": "This is one small glass. Its step scatters from glass to glass by 0.6 to 1.2 V, depending on the layer, so only the mean of many is a prediction. A state's shares are as the DFT code divides it among the atoms, and another division would give other shares.", "zero_of_the_shifts": "The blank only adds HfO₂ to HfO₂, which should shift nothing, yet its vacuum step lies 0.26 ± 0.05 V from that of the stack with no layer, for an unknown cause. So the zero of these shifts is unsure by about that much, and those from the blank were mostly more negative than the measured ones.", "threshold_shift_of_all_cells_V": {"mean": -0.388, "standard_error": 0.074, "cells": 125, "mean_from_the_stack_with_no_layer": -0.122}, "r2SCAN": {"vacuum_step_hafnia_less_silica_eV": 0.081, "slab_gap_eV": 3.075, "highest_filled_state_shares": {"O": 0.93, "Si": 0.0, "Hf": 0.06, "Sc": 0.0, "Ag": 0.0}, "lowest_empty_state_shares": {"O": 0.52, "Si": 0.08, "Hf": 0.06, "Sc": 0.04, "Ag": 0.3}, "threshold_shift_V": -1.42, "largest_force_left_eV_per_angstrom": 0.109, "dopants": {"Ag": {"effective_coordination_number": 2.56, "oxygen_bond_angstrom": 2.211, "share_of_its_oxygens_on_Si": 0.67, "share_of_its_oxygens_on_Hf": 0.17}, "Sc": {"effective_coordination_number": 4.65, "oxygen_bond_angstrom": 2.065, "share_of_its_oxygens_on_Si": 0.35, "share_of_its_oxygens_on_Hf": 0.65}}, "Si_O_Si_bridges": 43, "oxygens_on_one_Si": 10, "O_O_bonds": 0}, "structure_from_the_learned_potentials": {"cell_angstrom": [10.5, 10.5, 29.0], "elements": "O Si O O O O Si O O O Si O O O Si O O Si O Si O Si O O O Si O Si Si O Si Si O O O O Si O O O O O Si O O O O O Si Si Si Si O O O O O O O O Si O O Si Si Si O O Si O Si O Hf O O O Hf Hf Hf O O O Hf Hf O O O Hf Hf O O Hf O O O O Hf O O Hf Hf Hf O O O O O O Hf O Hf O O O O O Hf O Hf Hf O Hf O Hf O O O O O O Hf O Hf O O O O O Hf Hf O O O O Sc Sc O O O O Sc Sc O O Ag O Sc O O O Ag Sc", "tags": "101011110110010110111010100010111101110000100001001010100100000101101100222222211122122112121111122112221122211121212121212121212211221212111211111111111111111111", "positions_angstrom": [[5.754, 1.637, 13.557], [9.276, 6.598, 8.928], [1.059, 10.197, 10.36], [2.996, 5.014, 5.211], [7.571, 1.921, 11.602], [10.145, 8.149, 11.429], [10.433, 4.66, 12.834], [5.479, 9.49, 12.99], [1.563, 6.036, 6.942], [8.703, 6.284, 10.401], [10.201, 9.759, 11.214], [9.256, 2.443, 7.496], [2.486, 1.594, 8.935], [6.464, 7.36, 14.415], [8.118, 1.306, 7.384], [8.802, 10.231, 10.478], [6.396, 4.858, 12.364], [5.619, 5.34, 8.482], [3.379, 0.473, 11.318], [2.558, 0.316, 9.974], [1.746, 2.934, 11.138], [3.418, 9.474, 7.465], [3.758, 4.69, 11.733], [8.483, 7.932, 8.41], [3.243, 10.321, 14.79], [4.455, 5.193, 5.914], [5.246, 6.572, 5.552], [1.819, 4.564, 6.278], [6.171, 8.071, 12.971], [4.248, 5.209, 7.572], [2.589, 3.737, 12.323], [0.34, 3.154, 10.333], [1.793, 2.627, 15.699], [10.061, 4.17, 11.337], [0.328, 7.123, 8.874], [7.624, 7.874, 12.216], [9.437, 10.425, 14.224], [3.17, 2.707, 13.399], [0.644, 3.569, 8.783], [4.739, 2.2, 7.628], [10.146, 8.079, 6.5], [4.772, 8.794, 6.889], [8.974, 7.085, 11.788], [6.522, 4.073, 7.963], [7.016, 1.912, 6.351], [3.622, 9.763, 9.068], [6.17, 6.789, 8.01], [5.088, 7.049, 12.115], [5.922, 2.996, 6.872], [5.887, 7.631, 6.636], [8.274, 1.262, 10.247], [8.675, 8.676, 6.984], [10.11, 10.318, 12.733], [8.685, 10.321, 7.033], [9.728, 1.99, 10.142], [0.257, 4.085, 6.175], [2.465, 3.141, 6.8], [9.482, 6.007, 12.96], [2.119, 8.528, 7.318], [7.323, 1.287, 8.799], [10.026, 3.853, 7.629], [3.101, 0.407, 6.732], [5.366, 3.873, 5.612], [5.148, 5.462, 11.592], [0.922, 7.451, 7.381], [7.268, 2.069, 13.215], [9.068, 4.299, 18.239], [9.201, 5.213, 8.029], [0.263, 2.482, 15.168], [5.427, 5.452, 10.027], [3.167, 1.871, 7.48], [7.318, 8.254, 6.146], [9.667, 2.412, 22.259], [8.312, 9.416, 23.72], [3.061, 5.912, 23.73], [8.312, 5.912, 23.721], [9.68, 5.911, 22.253], [7.01, 4.16, 23.359], [9.679, 9.414, 22.251], [6.85, 5.982, 20.065], [1.216, 7.607, 18.132], [4.228, 0.543, 18.071], [1.765, 7.662, 23.36], [7.017, 7.663, 23.351], [1.656, 9.45, 19.866], [8.253, 0.676, 21.769], [5.862, 2.414, 23.788], [0.15, 2.4, 18.492], [7.902, 7.624, 19.611], [3.003, 4.155, 21.779], [3.839, 7.873, 17.918], [1.757, 0.664, 23.367], [9.17, 7.612, 17.934], [1.497, 0.675, 17.894], [7.016, 1.918, 16.873], [9.378, 9.336, 20.124], [5.348, 9.131, 18.255], [0.609, 2.412, 23.789], [5.532, 4.16, 21.975], [5.299, 2.525, 18.206], [2.779, 4.233, 19.611], [4.427, 5.913, 22.257], [0.284, 4.16, 21.976], [5.872, 5.918, 23.779], [0.068, 0.894, 14.909], [9.43, 2.431, 20.122], [3.016, 7.665, 21.775], [5.531, 0.666, 21.975], [4.415, 2.414, 22.266], [6.634, 7.587, 17.945], [2.817, 0.597, 19.667], [1.673, 2.346, 19.824], [5.873, 9.411, 23.781], [7.876, 5.596, 15.834], [5.542, 7.664, 21.963], [1.524, 5.917, 19.992], [7.01, 0.665, 23.358], [6.252, 9.588, 16.421], [4.427, 9.414, 22.259], [7.977, 3.729, 16.624], [3.053, 2.415, 23.748], [2.76, 7.592, 19.633], [8.254, 4.154, 21.771], [7.691, 4.288, 19.76], [0.62, 5.916, 23.784], [10.255, 3.471, 13.954], [3.061, 9.416, 23.731], [4.201, 2.474, 20.017], [0.283, 0.667, 21.976], [3.002, 0.676, 21.78], [6.58, 5.288, 14.306], [4.196, 9.352, 20.094], [1.759, 4.16, 23.366], [8.304, 2.414, 23.739], [6.512, 4.164, 17.965], [0.294, 7.663, 21.966], [1.138, 4.241, 18.171], [8.267, 7.665, 21.766], [8.133, 0.671, 19.713], [0.114, 5.968, 18.573], [4.562, 2.035, 16.063], [0.619, 9.41, 23.782], [3.981, 5.877, 20.091], [9.45, 0.649, 18.231], [0.151, 9.381, 18.525], [2.841, 0.894, 16.381], [4.848, 4.96, 14.989], [9.359, 5.999, 20.127], [6.881, 9.577, 19.541], [6.845, 2.263, 19.629], [4.04, 0.673, 13.143], [3.576, 3.699, 15.694], [9.83, 2.827, 16.436], [7.525, 3.365, 14.235], [3.372, 8.529, 15.958], [8.06, 0.867, 14.062], [7.71, 7.886, 16.279], [3.751, 3.818, 17.783], [8.991, 9.156, 15.088], [1.542, 4.888, 12.922], [4.469, 8.493, 10.593], [6.245, 0.793, 15.5]]}, "structure_after_r2SCAN": {"cell_angstrom": [10.5, 10.5, 29.0], "elements": "O Si O O O O Si O O O Si O O O Si O O Si O Si O Si O O O Si O Si Si O Si Si O O O O Si O O O O O Si O O O O O Si Si Si Si O O O O O O O O Si O O Si Si Si O O Si O Si O Hf O O O Hf Hf Hf O O O Hf Hf O O O Hf Hf O O Hf O O O O Hf O O Hf Hf Hf O O O O O O Hf O Hf O O O O O Hf O Hf Hf O Hf O Hf O O O O O O Hf O Hf O O O O O Hf Hf O O O O Sc Sc O O O O Sc Sc O O Ag O Sc O O O Ag Sc", "tags": "101011110110010110111010100010111101110000100001001010100100000101101100222222211122122112121111122112221122211121212121212121212211221212111211111111111111111111", "positions_angstrom": [[5.806, 1.565, 13.482], [9.276, 6.598, 8.928], [1.055, 10.135, 10.271], [2.996, 5.014, 5.211], [7.616, 1.87, 11.564], [10.173, 8.102, 11.402], [10.474, 4.598, 12.798], [5.534, 9.438, 12.9], [1.563, 6.036, 6.942], [8.718, 6.255, 10.391], [10.208, 9.705, 11.14], [9.256, 2.443, 7.496], [2.486, 1.594, 8.935], [6.475, 7.288, 14.377], [8.118, 1.306, 7.384], [8.814, 10.173, 10.391], [6.45, 4.826, 12.309], [5.619, 5.34, 8.482], [3.348, 0.426, 11.291], [2.543, 0.29, 9.943], [1.761, 2.893, 11.104], [3.418, 9.474, 7.465], [3.792, 4.625, 11.7], [8.483, 7.932, 8.41], [3.313, 10.228, 14.667], [4.455, 5.193, 5.914], [5.246, 6.572, 5.552], [1.819, 4.564, 6.278], [6.203, 8.005, 12.943], [4.248, 5.209, 7.572], [2.62, 3.679, 12.285], [0.354, 3.113, 10.317], [1.839, 2.541, 15.601], [10.082, 4.145, 11.294], [0.328, 7.123, 8.874], [7.66, 7.813, 12.201], [9.487, 10.349, 14.136], [3.196, 2.615, 13.32], [0.644, 3.569, 8.783], [4.739, 2.2, 7.628], [10.146, 8.079, 6.5], [4.772, 8.794, 6.889], [9.011, 7.033, 11.786], [6.522, 4.073, 7.963], [7.016, 1.912, 6.351], [3.622, 9.763, 9.068], [6.17, 6.789, 8.01], [5.1, 6.992, 12.12], [5.922, 2.996, 6.872], [5.887, 7.631, 6.636], [8.306, 1.218, 10.221], [8.675, 8.676, 6.984], [10.126, 10.313, 12.626], [8.685, 10.321, 7.033], [9.769, 1.93, 10.118], [0.257, 4.085, 6.175], [2.465, 3.141, 6.8], [9.552, 5.962, 12.938], [2.119, 8.528, 7.318], [7.323, 1.287, 8.799], [10.026, 3.853, 7.629], [3.101, 0.407, 6.732], [5.366, 3.873, 5.612], [5.17, 5.423, 11.583], [0.922, 7.451, 7.381], [7.318, 1.999, 13.175], [9.108, 4.188, 18.096], [9.201, 5.213, 8.029], [0.318, 2.372, 15.071], [5.413, 5.452, 10.013], [3.167, 1.871, 7.48], [7.318, 8.254, 6.146], [9.696, 2.285, 22.105], [8.341, 9.288, 23.566], [3.091, 5.784, 23.576], [8.341, 5.784, 23.567], [9.709, 5.783, 22.098], [7.04, 4.032, 23.204], [9.709, 9.286, 22.097], [6.876, 5.874, 19.912], [1.254, 7.477, 17.977], [4.276, 0.425, 17.919], [1.794, 7.534, 23.205], [7.046, 7.535, 23.197], [1.692, 9.329, 19.712], [8.283, 0.548, 21.615], [5.891, 2.286, 23.633], [0.205, 2.262, 18.359], [7.936, 7.513, 19.473], [3.033, 4.027, 21.624], [3.88, 7.735, 17.768], [1.786, 0.536, 23.212], [9.2, 7.522, 17.781], [1.55, 0.564, 17.76], [7.06, 1.784, 16.774], [9.411, 9.219, 19.969], [5.377, 9.006, 18.12], [0.639, 2.285, 23.635], [5.562, 4.032, 21.82], [5.346, 2.401, 18.106], [2.8, 4.123, 19.482], [4.457, 5.785, 22.103], [0.313, 4.032, 21.822], [5.901, 5.79, 23.625], [0.152, 0.782, 14.811], [9.477, 2.296, 19.967], [3.045, 7.537, 21.621], [5.561, 0.539, 21.821], [4.445, 2.286, 22.112], [6.659, 7.464, 17.815], [2.86, 0.471, 19.527], [1.715, 2.225, 19.689], [5.902, 9.283, 23.627], [7.922, 5.49, 15.739], [5.572, 7.536, 21.809], [1.537, 5.794, 19.842], [7.04, 0.537, 23.204], [6.303, 9.468, 16.301], [4.456, 9.286, 22.105], [8.015, 3.609, 16.509], [3.082, 2.288, 23.593], [2.788, 7.466, 19.481], [8.284, 4.026, 21.616], [7.731, 4.193, 19.62], [0.65, 5.788, 23.629], [10.296, 3.363, 13.862], [3.09, 9.288, 23.577], [4.241, 2.326, 19.882], [0.313, 0.539, 21.822], [3.032, 0.548, 21.626], [6.583, 5.221, 14.263], [4.228, 9.227, 19.936], [1.788, 4.032, 23.212], [8.333, 2.286, 23.584], [6.544, 4.042, 17.824], [0.324, 7.535, 21.812], [1.182, 4.118, 18.012], [8.296, 7.537, 21.611], [8.178, 0.556, 19.562], [0.146, 5.838, 18.418], [4.59, 1.949, 15.942], [0.649, 9.282, 23.628], [4.003, 5.754, 19.935], [9.501, 0.522, 18.07], [0.192, 9.259, 18.376], [2.89, 0.784, 16.262], [4.83, 4.9, 14.883], [9.381, 5.881, 19.964], [6.921, 9.473, 19.382], [6.891, 2.147, 19.497], [4.062, 0.662, 13.088], [3.602, 3.632, 15.665], [9.865, 2.694, 16.32], [7.559, 3.299, 14.176], [3.426, 8.425, 15.819], [8.115, 0.801, 14.011], [7.77, 7.785, 16.194], [3.808, 3.716, 17.688], [9.06, 9.049, 14.944], [1.582, 4.826, 12.896], [4.513, 8.629, 10.721], [6.259, 0.682, 15.416]]}, "run_times": ["melt and quench of 2 cells with the learned potential PET-MAD, 64 runs (162 atoms): 1,986 to 4,595 s each on 4 vCPUs (AMD EPYC, Intel Xeon).", "r²SCAN relaxation, 125 runs (162 atoms): 136 to 668 s each on 16 vCPUs (AMD EPYC, Intel Xeon).", "HSE06 single point, 4 runs (162 atoms): 524 to 683 s each on 16 vCPUs (AMD EPYC)."]}